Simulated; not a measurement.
{"formula": "Ca2Cu2Au", "space_group": "C2/m", "property": "Mössbauer parameters", "of": {"nucleus": "197Au"}, "method": {"name": "r²SCAN", "program": "dft", "known_error": "Those of linear gold(I) were 11 to 38% too small, and those of square-planar gold(III) up to 1.9 mm/s off, most of all where the measured one is near zero."}, "notes": ["Spin–orbit coupling is left out, which can move the gradients at and beside Au. In our tests it moved some heavy elements' by next to nothing, and Bi's in Bi₂Se₃ by over half.", "The line was fitted to shifts from −1.47 to +2.45 mm/s, so one outside that range may be further off."], "values": {"sites": {"Au": {"isomer_shift_mm_per_s": null, "quadrupole_splitting_mm_per_s": 1.29, "Vzz_1e21_V_per_m2": 11.6, "asymmetry": 0.53, "Vzz_axis": "at 82° to its shortest bond (to Cu)"}}}, "structure": {"cell": {"a": 10.484, "b": 4.326, "c": 10.715, "beta": 117.02}, "sites": [["Ca", "4i", 0.0182, 0, 0.3398], ["Ca", "4i", 0.197, 0, 0.1165], ["Cu", "4i", 0.3692, 0, 0.4472], ["Cu", "4i", 0.4887, 0, 0.1061], ["Au", "4i", 0.2761, 0, 0.6596]], "relaxed_in": "r²SCAN", "starting_structure": "a calculated one from the Alexandria database"}, "ground_state": {"method": "r²SCAN", "program": "dft", "energy_above_hull_meV_per_atom": 82, "magnetic_order": "none"}, "notes_on_the_results": {"notes": ["The parameters are for atoms at rest. Velocities are for the γ ray of 77.3 keV. The splitting has the sign of eQVzz, for the ground level's tabulated quadrupole moment Q of +547 mb (Stone, IAEA, INDC(NDS)-0833, 2021).", "At Au the isomer shift comes out as +6.07 mm/s.", "By Löwdin's projections in the DFT code, Au's d orbitals hold 9.72 electrons, and dxy + dx²−y² − (dxz + dyz)/2 − dz² is 0.00, with z along the axis of Vzz. These counts move charge from anions to cations, so they compare only between sites with like neighbours, and to about 0.03 electron. A positive imbalance makes Vzz more positive, but uneven p orbitals, which aren't counted, often outweigh it.", "The isomer shift is against a source in Pt, from the density at the nucleus by a straight line that is fitted to the measured shifts of 12 sites. It misses those by nearly a fifth of their range, so the shift isn't given as a value."]}, "run_times": {"this_property": ["r²SCAN single point with electric field gradients (10 atoms, 2,304 k-points): 2.0 min on 16 vCPUs (Intel Xeon).", "r²SCAN single point with electric field gradients on a coarser k-mesh as a check (10 atoms, 960 k-points): 2.8 min on 4 vCPUs (Intel Xeon).", "r²SCAN single point (10 atoms, 480 k-points): 15 s on 16 vCPUs (AMD EPYC).", "Together these used 47 vCPU-minutes."]}}